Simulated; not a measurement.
{"guest": "O", "face": "Ir(211)", "about": "O on the face and between the atoms under it. That bears on whether it gathers at the face of a growing film of Ir, or is buried in it. The face was cut from the crystal with a = 3.86 Å. It has (111) terraces three atoms wide, between (100) steps.", "coverage": "1 O atom in the cell, or 1.4 on each nm²", "method": "Plane-wave PAW DFT in VASP 6.6.1, with its usual datasets at 450 eV. rev-vdW-DF2 made the structures, from the proposals of the learned potential PET-MAD. RPBE, BEEF-vdW and r²SCAN+rVV10 are single points on those, with all lengths scaled to each one's own lattice. The face is an ideal one, in a small cell with no other defect, and energies are electronic unless they say otherwise. The slab is Ir56, 10.1 Å thick with its lowest 16 atoms held, in a cell of 0.73 nm² by 23.7 Å. Its k-mesh is 3×3 for structures and 4×4 shifted for energies, which are extrapolated from a Gaussian smearing of 0.2 eV, and have a dipole correction. The slab's runs have no spin, and each state was tested for a magnet from one start in rev-vdW-DF2. Against rev-vdW-DF2's, lengths are +0.7% in RPBE, +0.6% in BEEF-vdW, -0.4% in r²SCAN+rVV10. A depth is measured from the surface that a ball of radius 4 Å traces as it rolls over the film's nuclei. An atom is on the face where that is negative, shallow down to 2.15 Å, and deep from there to 4.3 Å.", "search": "PET-MAD relaxed 224 starts of the atom, on the face and under it, and found 29 minima that leave the other atoms on their sites. DFT relaxed the lowest few of each zone, and also started in up to three shallow holes where PET-MAD has no minimum. A zone's state is the lowest that ended there. Any structure in which whole planes of the film had slid was set aside, even if lower, since these values are for the unfaulted film. PET-MAD then tried 96 bands between near minima, and 48 pushes of the atom. A top is the highest saddle that DFT converged on the lowest route that was found between two states, and was followed down on both sides. A route may begin at any site on the face whose depth is less than −0.8 Å, since moves along the face are taken to be easier. A lower state or route may exist, and a hop this near the face needn't have the bulk's barrier.", "known_errors": ["Our check against measurements, mostly quoted ones, had only lone atoms in pure metals, with no halogen and only two on a lattice site. It added the interstitials' zero-point energies. For the deepest H's energy against the enthalpy of solution in the bulk, in 14 cases (H), rev-vdW-DF2 was off by a mean 0.11 eV (24% of their mean size), and by 21% in the changes between them, which met our mark. The first figure is 42% in RPBE, 52% in BEEF-vdW and 23% in r²SCAN+rVV10. For the face's state against the deepest, beside the enthalpy of segregation, in 15 cases (C, S, Si and H), rev-vdW-DF2 was off by a mean 0.29 eV (23% of their mean size), and by 56% in the changes between them, which missed our mark. The first figure is 25% in RPBE, 25% in BEEF-vdW and 30% in r²SCAN+rVV10. Those on a lattice site were off by 0.70 eV (50%) and 0.75 eV (79%), against measurements that we had marked beforehand as weak.", "For the barriers against measured ones, most of which are of diffusion in the bulk and were set beside the inner hop's, in 15 cases (C, H, N and O), rev-vdW-DF2 was off by a mean 0.24 eV (18% of their mean size), and by 34% in the changes between them, which missed our mark. The first figure is 17% in RPBE, 19% in BEEF-vdW and 19% in r²SCAN+rVV10.", "In random samples, the differences between a case's states and tops moved by a mean 0.01 eV (1% of their mean size) and at most 0.10 eV, in 174 cases, with two more k-points each way in rev-vdW-DF2. Lone atoms' formation energies then moved by a mean 0.01 eV (1% of their mean size) and at most 0.14 eV, in 171 cases. The Bader charges' grid wasn't tested.", "Our DFT code, a second code with its own datasets, differed on the energies between states and tops by a mean 0.02 eV (1% of their mean size) and at most 0.14 eV, in 122 cases, and in r²SCAN+rVV10 by a mean 0.02 eV (1% of their mean size) and at most 0.15 eV, in 122 cases. It didn't repeat the formation energies.", "On lattice sites, a larger slab moved those differences in rev-vdW-DF2 by a mean 0.11 eV (13% of their mean size) and at most 0.53 eV, in 18 cases, and the formation energies by a mean 0.09 eV (5% of their mean size) and at most 0.59 eV, in 20 cases.", "Between the atoms, a larger slab moved those differences in rev-vdW-DF2 by a mean 0.08 eV (4% of their mean size) and at most 0.37 eV, in 9 cases, and the formation energies by a mean 0.05 eV (4% of their mean size) and at most 0.20 eV, in 9 cases.", "With three times the starts, on the same potential, 1 of 119 states and 1 of 15 tops were new or over 0.05 eV lower."], "states": {"on the face": {"formation_energy_eV": {"from": "H2O less H2, in the gas", "rev-vdW-DF2": -0.23, "RPBE": 0.06, "BEEF-vdW": -0.08, "r²SCAN+rVV10": -0.23, "range": "0.29 eV, 193% of their mean size", "signs": "differ"}, "in_rev-vdW-DF2": {"depth_Å": -1.54, "height_over_the_clean_face's_outermost_atoms_Å": 1.36, "nearest_neighbours_Å": {"Ir": [1.92, 1.92]}, "bader_charge_e": -0.7, "largest_move_of_a_film_atom_Å": 0.13, "strain_energy_of_the_film_without_its_guests_on_the_structures_mesh_eV": 0.25, "wavenumbers_cm-1": "157 439 553", "it_and_its_neighbours_Å": "O 0.00 0.00 1.36; Ir -1.13 -0.93 0.10; Ir 0.68 1.29 0.10"}}, "shallow": {"formation_energy_eV": {"from": "H2O less H2, in the gas", "rev-vdW-DF2": 3.65, "RPBE": 4.11, "BEEF-vdW": 3.82, "r²SCAN+rVV10": 3.65, "range": "0.46 eV, 12% of their mean size", "signs": "agree"}, "energy_over_that_on_the_face_eV": {"rev-vdW-DF2": 3.88, "RPBE": 4.05, "BEEF-vdW": 3.91, "r²SCAN+rVV10": 3.89, "range": "0.17 eV, 4% of their mean size", "signs": "agree"}, "in_rev-vdW-DF2": {"depth_Å": 0.89, "height_over_the_clean_face's_outermost_atoms_Å": -1.96, "nearest_neighbours_Å": {"Ir": [1.99, 2.0, 2.0, 2.02]}, "bader_charge_e": -0.82, "largest_move_of_a_film_atom_Å": 0.54, "strain_energy_of_the_film_without_its_guests_on_the_structures_mesh_eV": 1.96, "wavenumbers_cm-1": "532 545 558", "it_and_its_neighbours_Å": "O 0.00 0.00 -1.96; Ir -1.53 1.25 -2.22; Ir 1.42 0.91 -0.89; Ir -0.61 -1.58 -0.89; Ir 0.41 -0.34 -3.91"}}, "deep": {"formation_energy_eV": {"from": "H2O less H2, in the gas", "rev-vdW-DF2": 4.42, "RPBE": 4.83, "BEEF-vdW": 4.51, "r²SCAN+rVV10": 4.43, "range": "0.41 eV, 9% of their mean size", "signs": "agree"}, "energy_over_that_on_the_face_eV": {"rev-vdW-DF2": 4.65, "RPBE": 4.77, "BEEF-vdW": 4.59, "r²SCAN+rVV10": 4.66, "range": "0.18 eV, 4% of their mean size", "signs": "agree"}, "in_rev-vdW-DF2": {"depth_Å": 2.46, "height_over_the_clean_face's_outermost_atoms_Å": -2.98, "nearest_neighbours_Å": {"Ir": [1.95, 1.96, 1.96, 1.98]}, "bader_charge_e": -0.85, "largest_move_of_a_film_atom_Å": 0.34, "strain_energy_of_the_film_without_its_guests_on_the_structures_mesh_eV": 2.34, "wavenumbers_cm-1": "596 629 671", "it_and_its_neighbours_Å": "O 0.00 0.00 -2.98; Ir 0.46 -0.38 -4.83; Ir 1.48 0.82 -1.99; Ir -0.51 -1.61 -1.99; Ir -1.54 1.25 -2.97"}}}, "doubts": ["Some of these results are doubtful; see the notes after them."], "notes_on_the_results": {"doubts": ["The top before the shallow state may be too high, as another route couldn't be settled in DFT. The search hadn't ended after 130 DFT calculations."]}, "run_times": ["rev-vdW-DF2 single points on a crystal at several volumes in VASP (1 atoms): 359 s on 16 vCPUs (AMD EPYC).", "RPBE single points on a crystal at several volumes in VASP (1 atoms): 35 s on 16 vCPUs (AMD EPYC).", "BEEF-vdW single points on a crystal at several volumes in VASP (1 atoms): 226 s on 16 vCPUs (Intel Xeon).", "r²SCAN+rVV10 single points on a crystal at several volumes in VASP (1 atoms): 80 s on 16 vCPUs (AMD EPYC).", "a search with the learned potential PET-MAD, 6 runs (56 to 57 atoms): 22 to 6,530 s each on 16 vCPUs (AMD EPYC, Intel Xeon).", "rev-vdW-DF2 relaxation of a slab in VASP, with the learned potential PET-MAD choosing the steps, 17 runs (56 to 57 atoms): 757 to 6,151 s each on 16 vCPUs (AMD EPYC, Intel Xeon).", "rev-vdW-DF2 single point on a slab in VASP, with Bader's charges by critic2, 8 runs (56 to 57 atoms): 452 to 739 s each on 16 vCPUs (AMD EPYC, Intel Xeon).", "RPBE, BEEF-vdW and r²SCAN+rVV10 single points on a slab in VASP, 6 runs (56 to 57 atoms): 2,697 to 3,468 s each on 16 vCPUs (AMD EPYC, Intel Xeon).", "rev-vdW-DF2 test for spin in VASP (56 atoms): 1,859 s on 16 vCPUs (AMD EPYC).", "rev-vdW-DF2 test for spin, force constants of a guest, and single point without it in VASP, 5 runs (57 atoms): 2,582 to 3,855 s each on 16 vCPUs (AMD EPYC, Intel Xeon).", "rev-vdW-DF2 search for a saddle in VASP, with the learned potential PET-MAD choosing the steps, 7 runs (57 atoms): 1,836 to 4,026 s each on 16 vCPUs (AMD EPYC, Intel Xeon).", "rev-vdW-DF2 relaxations from a saddle's two sides in VASP, with the learned potential PET-MAD choosing the steps, 3 runs (57 atoms): 3,362 to 6,871 s each on 16 vCPUs (AMD EPYC, Intel Xeon).", "rev-vdW-DF2 band between two minima in VASP, with the learned potential PET-MAD choosing the steps, 2 runs (57 atoms): 11,491 to 29,210 s each on 32 vCPUs (AMD EPYC).", "rev-vdW-DF2 relaxation of a molecule, and its single points in four functionals, in VASP, 2 runs (2 to 3 atoms): 132 to 209 s each on 16 vCPUs (AMD EPYC)."]}